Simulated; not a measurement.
{"formula": "RuNb3S6", "space_group": "P6_322", "property": "magnetic ordering temperature, exchange couplings and magnons", "method": {"name": "r²SCAN linear response, with a classical Monte Carlo", "program": "The DFT code and UppASD 6.0.2"}, "notes": ["The spins are turned slightly, with all the electrons free to relax, and the energy is mapped on E = −Σ J e·e over pairs of unit vectors, so a positive J favours parallel spins.", "The Curie–Weiss temperature is much rougher than an ordering temperature, and can have the wrong sign where couplings compete.", "A coupling's neighbours are the number of such pairs that an atom of its first site has, on average."], "caution": "Some of these results are doubtful; see the notes after them.", "values": {"neel_temperature_K": 23, "mean_field_temperature_K": 29, "curie_weiss_temperature_K": 9.4, "model_keeps_the_order": true, "magnon_bandwidth_meV": 58, "fastest_magnon_speed_km_per_s": null, "mean_spins_with_what_they_induce_μB": {"Ru": 0.4}, "chief_couplings": [{"pair": "Ru–Ru", "distance_Å": 5.79, "neighbours": 6, "spins": "parallel", "J_meV": 0.9}, {"pair": "Ru–Ru", "distance_Å": 6.83, "neighbours": 6, "spins": "opposed", "J_meV": -0.23}, {"pair": "Ru–Ru", "distance_Å": 8.96, "neighbours": 6, "spins": "opposed", "J_meV": -0.06}, {"pair": "Ru–Ru", "distance_Å": 10.03, "neighbours": 6, "spins": "parallel", "J_meV": -0.13}, {"pair": "Ru–Ru", "distance_Å": 10.66, "neighbours": 12, "spins": "opposed", "J_meV": -0.07}, {"pair": "Ru–Ru", "distance_Å": 11.92, "neighbours": 2, "spins": "parallel", "J_meV": 0.15}]}, "structure": {"cell": {"a": 5.789, "c": 11.918}, "sites": [["Ru", "2c", "1/3", "2/3", 0.25], ["Nb", "2a", 0, 0, 0], ["Nb", "4f", "1/3", "2/3", 0.5029], ["S", "12i", 0.002, 0.3342, 0.3688]], "relaxed_in": "r²SCAN", "starting_structure": "a calculated one from the Open Quantum Materials Database"}, "ground_state": {"method": "r²SCAN", "program": "dft", "energy_above_hull_meV_per_atom": 0, "magnetic_order": "antiferromagnetic"}, "notes_on_the_results": {"notes": ["No d or f shell in it has a moment of over 0.25 μB, so the model takes the atoms with the largest moments for its spins. Such moments needn't act as rigid spins, so its temperatures may be far off.", "In this calculation it is a metal.", "All of one atom's couplings add up to: Ru +7.56 meV. In such a sum each counts as positive where it favours this order. The model fades them out between 12 and 24 Å, and each sum is of the faded ones, though the chief couplings are given whole. In the model, parallel spins lie 2.6 meV per spin above this order, with the structure held.", "In the model this order is stable against every small turn, so no spiral, canting or other order lies lower. But the DFT code, with all the couplings that its k-mesh gives and none faded out, warned that the order is unstable. So it is doubtful that the order holds, though the model keeps it.", "Moments this small change their size as they turn, which the model leaves out, so the temperatures may be wrong by a factor of two or more.", "The magnons are from linear spin-wave theory without anisotropy. The higher magnons would be broadened by the electrons' spin flips. The model holds these small moments at a fixed size, so its magnons may be far off.", "The response is on a k-mesh of 405 points, with a smearing of 0.1 eV.", "A metal's distant couplings converge slowly. In our test on 142 metals of up to 16 atoms, by the force theorem, a k-mesh 1.5 times as fine, with the couplings faded out by 36 Å, changed the mean-field temperature by a median 1%. It changed those stiffnesses and magnon speeds that we would give as values by a median 3%, and one in ten by over 14%, and it reversed the order's stability against small turns in 9 of the metals.", "The state that began with all its spins parallel has lost its moments, and lies 7.3 meV per spin above this order in r²SCAN, which is far more than parallel spins do in the model. The long magnons' speed rests on that energy, so the model's, 14 km/s, isn't given as a value.", "The remaining notes are on the crystal's structure and ground state.", "Only some starts reach its moments, and DFT often gives such a metal moments that the real one lacks, so this one's may not be real."]}, "run_times": {"this_property": ["r²SCAN single point with exchange couplings (20 atoms, 405 k-points, spin-polarised): 4.5 min on 16 vCPUs (Intel Xeon).", "UppASD, classical Heisenberg Monte Carlo temperature scan with the model's ground state and spin waves (2 spins and 310 couplings per cell, supercells of some thousands of spins): 3.1 min on 2 vCPUs (Intel Xeon).", "Together these used 78 vCPU-minutes."]}}